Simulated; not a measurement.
{"formula": "Tl8USe6", "space_group": "R-3", "property": "electric field gradients and quadrupole couplings", "method": {"name": "r²SCAN+rVV10", "program": "dft", "known_error": "In our tests on 74 crystals, none a known magnet or with a U, 83 quadrupole couplings lay typically 10% from the measured ones, but small ones can be far off, and in four salts with nearly degenerate d orbitals Fe's Mössbauer splittings were mostly 1.6 to 3 times too large."}, "notes": ["The gradients are for atoms at rest. Vzz is the tensor's principal value of largest size. A site's number counts its element's sites in the structure's order.", "Spin–orbit coupling is left out, which can move the gradients at and beside Tl and U. In our tests it moved some heavy elements' by next to nothing, and Bi's in Bi₂Se₃ by over half.", "We haven't compared a gradient at Tl1 and Tl2 with measurement, so the known error doesn't cover it.", "The gradients are those of the magnetic state, whose order, uneven filling of the orbitals or slight distortion can give a site a gradient or an asymmetry that the structure's symmetry forbids. Where it makes a site's atoms differ, the largest is given.", "The remaining notes are on the crystal's structure and ground state.", "A partly filled 5f shell has several states in r²SCAN, and a calculation can end in one that is up to 0.1 eV per atom above the lowest, with another gap and another ranking of the magnetic orders.", "The ground state's moments on uranium are the spins alone, without the orbital moments that spin–orbit coupling brings. The real moments on uranium, and their order, may be quite different, or they may vanish.", "r²SCAN puts the filled 5f levels of uranium too high and the empty ones too low, so the real gap may be much wider than r²SCAN's.", "With spin–orbit coupling a gap in r²SCAN+rVV10 is usually too narrow, so it needn't be nearer the real one than the gap without.", "r²SCAN+rVV10 can choose the wrong magnetic order, or give one to a crystal that really has none."], "caution": "Some of these results are doubtful; see the notes after them.", "values": {"sites": {"Tl1": {"Vzz_1e21_V_per_m2": 2.18, "asymmetry": 0.0}, "Tl2": {"Vzz_1e21_V_per_m2": 16.7, "asymmetry": 0.72}, "U": {"Vzz_1e21_V_per_m2": null}, "Se": {"Vzz_1e21_V_per_m2": 6.95, "asymmetry": 0.92, "Vzz_axis": "at right angles to c"}}}, "structure": {"cell": {"a": 7.65, "c": 28.039}, "sites": [["Tl", "6c", 0, 0, 0.3311], ["Tl", "18f", 0.0104, 0.3503, 0.8797], ["U", "3a", 0, 0, 0], ["Se", "18f", 0.0128, 0.3038, 0.0618]], "relaxed_in": "r²SCAN+rVV10", "starting_structure": "a calculated one from the Alexandria database"}, "ground_state": {"method": "r²SCAN+rVV10", "program": "dft", "energy_above_hull_meV_per_atom": 27, "magnetic_order": "antiferromagnetic"}, "notes_on_the_results": {"notes": ["In 10²¹ V/m², Vzz comes out as −2.05 (asymmetry 0.04) at U. That isn't given as a value, since the f shell may be partly filled, and this calculation can't be relied on for which of its orbitals are filled.", "By Löwdin's projections, Se's p orbital along the axis of Vzz holds 1.45 electrons, and the two across it 1.51 each on average. These counts move charge from anions to cations, so they compare only between sites with like neighbours, and to about 0.03 electron. In our tests an imbalance of under 0.2 electron followed the gradient poorly.", "Where the asymmetry is near 1, Vzz's sign and axis say little.", "The remaining notes are on the crystal's structure and ground state.", "The spins lie 7.7 Å or more apart and hardly couple, so they would be paramagnetic at all but the lowest temperatures.", "The ground state's band edges weren't searched for again with spin–orbit coupling, so its gap with that may be too wide."]}, "run_times": {"this_property": ["r²SCAN+rVV10 single point with electric field gradients (30 atoms, 64 k-points, spin-polarised): 8.4 min on 16 vCPUs (Intel Xeon).", "r²SCAN+rVV10 single point (30 atoms, 64 k-points, spin-polarised): 7.3 min on 16 vCPUs (Intel Xeon).", "Together these used 4.2 vCPU-hours."]}}